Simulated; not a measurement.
{"formula": "AgGa8Al5", "space_group": "I-4", "property": "orbital make-up of the electronic states", "method": {"name": "r²SCAN, with Löwdin's projections of the states", "program": "our DFT code", "known_error": "In our tests on 61 crystals, our DFT code and VASP agreed within 0.05 eV on a centre and 1 point on a share nine times in ten, but another choice of orbitals often changes a share by 10 to 60% of itself, and typically moves a centre by 0.1 eV, or by 0.3 for an early metal's d and 0.7 for a metal's p."}, "notes": ["Our DFT code projects the states on free atoms' orbitals, made orthogonal by Löwdin's method, and our own script averages over energy, so counts and shares are approximate.", "A shell's centre is the mean energy of the middle 80% of its filled states, over all its element's atoms, and its marks are the means around their 10% and 90% points. Its count includes its share of the bonds, so a formally empty shell has one too.", "Energies are from the Fermi level, and states are counted down to −12 eV, or −17 for Ga 4s, Ga 4p and Al 3p. A shell may have gaps between its marks, so its centre is a mean and needn't be a level. Weight in a distant band can pull a mark far out, and the centre too.", "Densities of states are of both spins, and are converged to about 5%, except beside narrow peaks and in dips. Those at the Fermi level are averaged over about 0.1 eV, so beside a steep edge they take in its tail.", "The rest of the states lies in shells that aren't named, such as most elements' outer s, or in no orbital, as between the atoms. Most metals' empty p shells aren't projected on, so their neighbours' counts and shares take in part of that weight."], "structure": {"cell": {"a": 8.541, "c": 7.016}, "sites": [["Ag", "2a", 0, 0, 0], ["Ga", "8g", 0.0599, 0.1546, 0.3304], ["Ga", "8g", 0.1721, 0.3368, 0.0117], ["Al", "2c", 0, 0.5, 0.25], ["Al", "8g", 0.1064, 0.6543, 0.8687]], "relaxed_in": "r²SCAN", "starting_structure": "a calculated one from the Alexandria database"}, "values": {"filled_shells": {"Ag 4d": {"electrons_per_atom": 9.8, "centre_eV": -5.23, "lower_mark_eV": -6.1, "upper_mark_eV": -4.1}, "Ga 4s": {"electrons_per_atom": 1.1, "centre_eV": -6.17, "lower_mark_eV": -10.3, "upper_mark_eV": -1.2}, "Ga 4p": {"electrons_per_atom": 2.1, "centre_eV": -4.12, "lower_mark_eV": -8.7, "upper_mark_eV": -1.0}, "Al 3p": {"electrons_per_atom": 1.9, "centre_eV": -4.55, "lower_mark_eV": -9.5, "upper_mark_eV": -0.9}}, "states_at_the_fermi_level_per_eV_per_atom": 0.37, "mean_states_per_eV_per_atom_in_ranges_from_the_fermi_level": {"−1.5 to 0 eV": 0.3, "−0.3 to 0 eV": 0.36, "0 to 0.3 eV": 0.33, "0 to 1.5 eV": 0.38}, "shares_at_the_fermi_level_percent": {"Ga 4p": 35, "Al 3p": 24, "Ga 4s": 20, "Ag 4d": 1, "the rest": 20}, "states_at_the_fermi_level_per_eV_per_atom_of_its_element": {"Ag 4d": 0.055, "Ga 4s": 0.13, "Ga 4p": 0.22, "Al 3p": 0.25}}, "ground_state": {"method": "r²SCAN", "program": "our DFT code", "energy_above_hull_meV_per_atom": 121, "magnetic_order": "none"}, "notes_on_the_results": {"notes": ["Within 1.5 eV of the Fermi level the density of states, per eV and atom and averaged over about 0.1 eV, is highest (0.42) at +1.35 eV. Within 1.5 eV of the Fermi level it is lowest (0.18) at −1.05 eV."]}, "run_times": {"this_property": ["Our DFT code, r²SCAN single point with density of states (14 atoms, 7×7×7 k-mesh, 12×12×12 k-mesh for the density of states): 48 s on 16 vCPUs (AMD EPYC)."]}}